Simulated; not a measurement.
{"material": "La(111) on PdSi(011) (MnP structure)", "family": "metal films on ceramics with which they would react", "design": {"metal": "La(111)", "substrate": "PdSi(011)"}, "interface": "La(111) on PdSi(011) (MnP structure)", "metal_structure": "fcc", "model": "A clean film on a clean face, at 0 K. It is strained to a common cell with at least six of its atoms to a layer, and never to a smaller one or a multiple of that, even where the two lattices match, so it usually meets the face at many different sites. The work of adhesion is the work to part them, or twice the metal's surface energy if that is less. The contact angle follows from it by the Young–Dupré equation.", "method": "r²SCAN+rVV10 with PAW at 450 eV, in the DFT code. The learned potential PET-MAD searched for the face's reconstruction and the film's placing, and DFT relaxed the lowest that it found, with the ceramic's lower half held and the film's outer layers rigid. There is no dipole correction. Each material's crystal and surface energy, and an insulator's band edges, were calculated once beforehand, and aren't among this design's timed runs.", "check_against_measurements": {"summary": "This method failed its check. On 45 pairs that would react, changes in the work of adhesion were 1.3 J/m² from those of liquid drops, mostly read at second hand, where 0.45 was allowed and predicting none gives 0.94. Under half of the large changes had the right sign. The drops' works were divided by 0.78, for temperature. A real drop lies on the products of its reaction, while this film lies on the unreacted crystal. The angle was not scored, and the height and any barrier are unchecked.", "properties": {}}, "warnings": ["To fit the cell, the film is strained by over 7% in one direction, far more than a thick film would hold. The work to part is that strained film's, while the metal's surface energy, which sets the contact angle and caps the work of adhesion, is the unstrained one."], "caution": "Some of these results are doubtful; see the notes after them.", "work_of_adhesion_J_per_m2": 1.7, "work_to_part_J_per_m2": 3.11, "work_to_part_before_sides_relax_J_per_m2": 3.43, "work_to_part_by_PET_MAD_J_per_m2": 2.55, "contact_angle_degrees": 0, "metal_surface_energy_J_per_m2": 0.85, "ceramic_surface_energy_mean_of_both_faces_J_per_m2": 1.44, "first_layer_above_highest_ceramic_atom_angstrom": 1.88, "first_layer_to_nearest_ceramic_atom": {"La–Si": {"least_angstrom": 2.92, "mean_angstrom": 3.01}, "La–Pd": {"least_angstrom": 2.99, "mean_angstrom": 3.28}}, "in_the_top_angstrom_of_a_cell_of_the_bare_face": "2 Si and 2 Pd", "area_angstrom2": 117.5, "film_principal_strains": [0.0712, -0.0741], "angle_as_laid_between_film_shortest_in_plane_bond_and_face_shortest_repeat_degrees": 22.8, "k_mesh": [4, 2, 1], "crystals": ["PdSi is indexed in Pnma, with a = 5.577 Å, b = 3.423 Å, c = 6.132 Å, as DFT relaxed it. It started from the Crystallography Open Database's entry 1527349, which PET-MAD relaxed first."], "structure_relaxed_by_PET_MAD": {"cell_angstrom": [[0.0, 7.023, 0.0], [-16.73, 0.0, 0.0], [0.0, 0.0, 29.755]], "elements": ["Si", "Si", "Si", "Si", "Si", "Si", "Pd", "Pd", "Pd", "Pd", "Pd", "Pd", "Pd", "Pd", "Pd", "Pd", "Pd", "Pd", "Si", "Si", "Si", "Si", "Si", "Si", "Si", "Si", "Si", "Si", "Si", "Si", "Pd", "Pd", "Pd", "Pd", "Pd", "Pd", "Pd", "Pd", "Pd", "Pd", "Pd", "Pd", "Si", "Si", "Si", "Si", "Si", "Si", "Si", "Si", "Si", "Si", "Si", "Si", "Pd", "Pd", "Pd", "Pd", "Pd", "Pd", "Pd", "Pd", "Pd", "Pd", "Pd", "Pd", "Si", "Si", "Si", "Si", "Si", "Si", "La", "La", "La", "La", "La", "La", "La", "La", "La", "La", "La", "La", "La", "La", "La", "La", "La", "La", "La", "La", "La", "La", "La", "La", "La", "La", "La", "La", "La", "La", "La", "La", "La", "La", "La", "La", "La", "La", "La", "La"], "positions_angstrom": [[-6.519, 6.199, 5.5], [-0.942, 6.199, 5.5], [-12.096, 6.199, 5.5], [-7.422, 2.688, 5.5], [-1.846, 2.688, 5.5], [-12.999, 2.688, 5.5], [-11.157, 1.294, 6.296], [-5.58, 1.294, 6.296], [-0.004, 1.294, 6.296], [-8.361, 4.805, 6.297], [-2.784, 4.805, 6.297], [-13.937, 4.805, 6.297], [-5.639, 4.104, 6.508], [-0.062, 4.104, 6.508], [-11.216, 4.104, 6.508], [-8.302, 0.593, 6.507], [-2.726, 0.593, 6.507], [-13.879, 0.593, 6.507], [-10.162, 6.2, 7.184], [-4.585, 6.2, 7.184], [-15.739, 6.2, 7.184], [-9.356, 2.689, 7.184], [-3.779, 2.689, 7.184], [-14.933, 2.689, 7.184], [-6.581, 0.63, 8.362], [-1.004, 0.63, 8.362], [-12.158, 0.63, 8.362], [-7.361, 4.141, 8.362], [-1.784, 4.141, 8.362], [-12.938, 4.141, 8.362], [-11.134, 2.733, 9.105], [-5.557, 2.733, 9.105], [-16.711, 2.733, 9.105], [-8.385, 6.244, 9.105], [-2.808, 6.244, 9.105], [-13.962, 6.244, 9.105], [-5.587, 5.612, 9.382], [-0.017, 5.616, 9.488], [-11.176, 5.596, 9.458], [-8.352, 2.099, 9.375], [-2.766, 2.085, 9.451], [-13.928, 2.104, 9.47], [-10.192, 0.694, 10.121], [-4.595, 0.672, 10.216], [-15.741, 0.691, 10.258], [-9.342, 4.182, 10.213], [-3.747, 4.205, 10.122], [-14.942, 4.199, 10.262], [-6.535, 2.111, 11.321], [-0.961, 2.182, 11.381], [-12.127, 2.179, 11.382], [-7.393, 5.621, 11.323], [-1.803, 5.703, 11.404], [-12.968, 5.68, 11.38], [-11.057, 4.249, 12.08], [-5.525, 4.223, 11.86], [-16.699, 4.275, 12.195], [-8.407, 0.706, 11.85], [-2.872, 0.753, 12.078], [-13.967, 0.752, 12.139], [-5.662, 0.031, 12.346], [-16.751, 0.128, 12.43], [-11.125, 0.077, 12.266], [-8.268, 3.537, 12.334], [-2.814, 3.613, 12.267], [-13.905, 3.632, 12.406], [-10.088, 2.175, 13.083], [-4.705, 2.205, 13.149], [-15.717, 2.22, 13.242], [-9.242, 5.706, 13.142], [-3.833, 5.709, 13.122], [-14.926, 5.736, 13.259], [-12.424, 8.999, 14.812], [-12.19, 5.562, 14.808], [-15.502, 3.983, 15.68], [-15.153, 7.517, 15.693], [-18.239, 5.602, 14.909], [-22.603, 4.363, 14.921], [-18.474, 9.13, 14.73], [-21.275, 7.525, 15.586], [-9.416, 3.943, 15.537], [-8.099, 7.849, 14.926], [-10.177, 10.374, 18.361], [-10.408, 7.219, 17.944], [-13.241, 3.706, 18.069], [-13.597, 7.266, 18.381], [-16.801, 5.452, 18.663], [-20.169, 3.755, 17.932], [-17.177, 8.882, 18.234], [-20.245, 6.874, 18.398], [-23.755, 5.524, 18.125], [-23.516, 9.032, 18.142], [-8.405, 3.917, 21.235], [-8.405, 7.429, 21.235], [-11.751, 5.322, 21.235], [-11.751, 8.833, 21.235], [-15.097, 6.726, 21.235], [-18.443, 4.62, 21.235], [-15.097, 10.238, 21.235], [-18.443, 8.131, 21.235], [-21.79, 6.024, 21.235], [-21.79, 9.536, 21.235], [-12.867, 10.472, 24.255], [-12.867, 6.961, 24.255], [-16.213, 4.854, 24.255], [-16.213, 8.365, 24.255], [-19.559, 6.258, 24.255], [-22.905, 4.152, 24.255], [-19.559, 9.77, 24.255], [-22.905, 7.663, 24.255], [-9.52, 5.556, 24.255], [-9.52, 9.067, 24.255]]}, "structure_relaxed_by_DFT": {"cell_angstrom": [[0.0, 7.023, 0.0], [-16.73, 0.0, 0.0], [0.0, 0.0, 29.755]], "elements": ["Si", "Si", "Si", "Si", "Si", "Si", "Pd", "Pd", "Pd", "Pd", "Pd", "Pd", "Pd", "Pd", "Pd", "Pd", "Pd", "Pd", "Si", "Si", "Si", "Si", "Si", "Si", "Si", "Si", "Si", "Si", "Si", "Si", "Pd", "Pd", "Pd", "Pd", "Pd", "Pd", "Pd", "Pd", "Pd", "Pd", "Pd", "Pd", "Si", "Si", "Si", "Si", "Si", "Si", "Si", "Si", "Si", "Si", "Si", "Si", "Pd", "Pd", "Pd", "Pd", "Pd", "Pd", "Pd", "Pd", "Pd", "Pd", "Pd", "Pd", "Si", "Si", "Si", "Si", "Si", "Si", "La", "La", "La", "La", "La", "La", "La", "La", "La", "La", "La", "La", "La", "La", "La", "La", "La", "La", "La", "La", "La", "La", "La", "La", "La", "La", "La", "La", "La", "La", "La", "La", "La", "La", "La", "La", "La", "La", "La", "La"], "positions_angstrom": [[-6.519, 6.199, 5.5], [-0.942, 6.199, 5.5], [-12.096, 6.199, 5.5], [-7.422, 2.688, 5.5], [-1.846, 2.688, 5.5], [-12.999, 2.688, 5.5], [-11.157, 1.294, 6.296], [-5.58, 1.294, 6.296], [-0.004, 1.294, 6.296], [-8.361, 4.805, 6.297], [-2.784, 4.805, 6.297], [-13.937, 4.805, 6.297], [-5.639, 4.104, 6.508], [-0.062, 4.104, 6.508], [-11.216, 4.104, 6.508], [-8.302, 0.593, 6.507], [-2.726, 0.593, 6.507], [-13.879, 0.593, 6.507], [-10.162, 6.2, 7.184], [-4.585, 6.2, 7.184], [-15.739, 6.2, 7.184], [-9.356, 2.689, 7.184], [-3.779, 2.689, 7.184], [-14.933, 2.689, 7.184], [-6.581, 0.63, 8.362], [-1.004, 0.63, 8.362], [-12.158, 0.63, 8.362], [-7.361, 4.141, 8.362], [-1.784, 4.141, 8.362], [-12.938, 4.141, 8.362], [-11.134, 2.733, 9.105], [-5.557, 2.733, 9.105], [-16.711, 2.733, 9.105], [-8.385, 6.244, 9.105], [-2.808, 6.244, 9.105], [-13.962, 6.244, 9.105], [-5.591, 5.615, 9.372], [-0.016, 5.616, 9.448], [-11.186, 5.588, 9.42], [-8.352, 2.108, 9.37], [-2.758, 2.076, 9.421], [-13.926, 2.1, 9.444], [-10.201, 0.687, 10.112], [-4.596, 0.677, 10.208], [-15.742, 0.686, 10.252], [-9.354, 4.19, 10.207], [-3.741, 4.198, 10.12], [-14.934, 4.196, 10.247], [-6.542, 2.107, 11.336], [-0.991, 2.191, 11.375], [-12.146, 2.196, 11.379], [-7.393, 5.62, 11.335], [-1.809, 5.702, 11.384], [-12.965, 5.699, 11.373], [-11.075, 4.267, 12.086], [-5.515, 4.211, 11.867], [-16.7, 4.279, 12.133], [-8.427, 0.699, 11.854], [-2.881, 0.752, 12.076], [-13.981, 0.769, 12.131], [-5.674, 0.026, 12.334], [-16.781, 0.144, 12.42], [-11.132, 0.108, 12.29], [-8.272, 3.532, 12.318], [-2.813, 3.621, 12.307], [-13.908, 3.657, 12.417], [-10.088, 2.221, 13.106], [-4.68, 2.181, 13.155], [-15.708, 2.238, 13.244], [-9.271, 5.686, 13.13], [-3.857, 5.741, 13.141], [-14.98, 5.754, 13.249], [-12.464, 8.995, 14.804], [-12.27, 5.645, 14.741], [-15.278, 3.946, 15.688], [-15.39, 7.499, 15.679], [-18.199, 5.468, 14.808], [-22.709, 4.351, 14.817], [-18.43, 9.089, 14.731], [-21.261, 7.506, 15.585], [-9.483, 4.014, 15.58], [-8.054, 7.84, 14.826], [-9.9, 10.095, 18.543], [-10.168, 6.96, 18.175], [-13.05, 3.884, 18.157], [-13.618, 7.423, 18.355], [-16.783, 5.485, 18.455], [-20.19, 3.702, 18.131], [-17.057, 9.202, 18.34], [-19.861, 7.02, 18.338], [-23.583, 5.296, 18.359], [-23.301, 8.788, 18.212], [-8.015, 3.462, 21.337], [-8.015, 6.973, 21.337], [-11.362, 4.866, 21.337], [-11.362, 8.378, 21.337], [-14.708, 6.271, 21.337], [-18.054, 4.164, 21.337], [-14.708, 9.782, 21.337], [-18.054, 7.675, 21.337], [-21.4, 5.568, 21.337], [-21.4, 9.08, 21.337], [-12.477, 10.016, 24.357], [-12.477, 6.505, 24.357], [-15.823, 4.398, 24.357], [-15.823, 7.909, 24.357], [-19.169, 5.803, 24.357], [-22.515, 3.696, 24.357], [-19.169, 9.314, 24.357], [-22.515, 7.207, 24.357], [-9.131, 5.1, 24.357], [-9.131, 8.612, 24.357]]}, "work_of_adhesion_is_capped": "The calculated work to part is larger than the metal's own work of cohesion, so the work of adhesion is the latter. The work to part is the interface's, and a margin of under about 0.1 J/m² doesn't settle which would break first.", "notes_on_the_results": {"warnings": ["The first layer's atoms have moved sideways against one another by 0.7 Å in rms, so that layer has turned or rearranged under the rest of the film, and the results are for that structure. In PET-MAD this placing takes 2.55 J/m² to part, against a median of 2.54 for all 16.", "The ceramic's highest atom, from which the height is taken, is one Si that stands 0.20 Å higher than the top of the bare face. It needn't have risen alone.", "By PET-MAD's energies of known phases, these two would react, by 0.63 eV an atom. This is their contact before any new phase has grown."]}, "run_times": ["search of a film's placings with PET-MAD (112 atoms): 70 s on 16 vCPUs (Intel Xeon).", "r²SCAN+rVV10 relaxation of a slab, 5 runs (40 to 112 atoms): 77 to 1,290 s each on 16 vCPUs (AMD EPYC, Intel Xeon)."]}